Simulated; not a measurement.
{"formula": "LaN2", "space_group": "C2/c", "property": "band gap", "method": {"name": "HSE06, without phonons or spin–orbit coupling", "program": "dft", "known_error": "In our tests HSE06 closed several narrow gaps, of up to 0.3 eV, and an optical one of 0.75 eV. A zero can also be false where the real crystal has a lower symmetry."}, "notes": ["The calculation keeps the crystal's symmetry, so it could miss a gap that needs orbitals or charges to order, or atoms to pair."], "values": {"band_gap_eV": 0.0}, "structure": {"cell": {"a": 6.725, "b": 4.124, "c": 6.52, "beta": 103.57}, "sites": [["La", "4e", 0, 0.2091, 0.25], ["N", "8f", 0.1989, 0.3682, 0.9475]], "relaxed_in": "r²SCAN", "starting_structure": "a calculated one, made by putting other elements into a structure from the Materials Project or the Crystallography Open Database and relaxing it with the learned potential PET-OMat"}, "ground_state": {"method": "r²SCAN", "program": "dft", "energy_above_hull_meV_per_atom": 0, "band_gap_eV": 0.0, "magnetic_order": "none"}, "run_times": {"this_property": ["HSE06 single point with band energies (6 atoms, 196 k-points, bands at 13 k-points): 14 s on 16 vCPUs (AMD EPYC)."]}}